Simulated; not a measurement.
{"formula": "C12H32Br2CuO10", "space_group": "P-1", "property": "effective masses", "method": {"name": "r²SCAN+rVV10 without spin–orbit coupling or phonons, as the bare bands' conductivity masses, averaged over each edge's carriers at 300 K", "program": "The DFT code and BoltzTraP2 26.3.1"}, "notes": ["A carrier's mass is the harmonic mean over directions.", "The distance to the next band is the least at one k-point, among the states within 0.1 eV of the edge.", "A density-of-states mass is that of one band with both spins which would hold as many carriers.", "The moments are held in their order, which a real crystal may have lost at 300 K. Another order, even of nearly the same energy, can halve or double a heavy mass.", "Values are capped at 50 mₑ. A heavier mass is only rough, and the interpolation's noise can make it far too light.", "Coordinates of k are in the reciprocal axes of the conventional cell.", "The remaining notes are on the crystal's structure and ground state.", "r²SCAN binds monovalent Cu in oxides too weakly against divalent Cu and the metal, by about 0.1 eV for each Cu atom in our test against measurement. So it makes Cu₂O unstable against CuO and Cu, though the real one is stable. r²SCAN binds monovalent Cu in halides too weakly against divalent Cu and the metal, by 0.3 to 0.5 eV for each Cu atom in our tests against measurement. So it makes the real CuCl, CuBr and CuI unstable, and halides with less Cu too stable.", "Without a U, the gap in r²SCAN+rVV10 of a compound with moments on an open d shell can be several times too narrow.", "r²SCAN+rVV10 can choose the wrong magnetic order, or give one to a crystal that really has none."], "caution": "Some of these results are doubtful; see the notes after them.", "structure": {"cell": {"a": 7.113, "b": 8.261, "c": 9.855, "alpha": 73.8, "beta": 68.43, "gamma": 73.18}, "sites": [["Cu", "1a", 0, 0, 0], ["H", "2i", 0.0526, 0.9107, 0.4188], ["H", "2i", 0.0692, 0.736, 0.6642], ["H", "2i", 0.1821, 0.735, 0.326], ["H", "2i", 0.1642, 0.5588, 0.5704], ["H", "2i", 0.1957, 0.0648, 0.7139], ["H", "2i", 0.2545, 0.9881, 0.1486], ["H", "2i", 0.2325, 0.8623, 0.7825], ["H", "2i", 0.2696, 0.2876, 0.0999], ["H", "2i", 0.28, 0.4242, 0.295], ["H", "2i", 0.3154, 0.1387, 0.4711], ["H", "2i", 0.2776, 0.4852, 0.7918], ["H", "2i", 0.4874, 0.8843, 0.1941], ["H", "2i", 0.4352, 0.1968, 0.5451], ["H", "2i", 0.4588, 0.4804, 0.1171], ["H", "2i", 0.5325, 0.1794, 0.0788], ["H", "2i", 0.4925, 0.4889, 0.6253], ["C", "2i", 0.2055, 0.8368, 0.3663], ["C", "2i", 0.2095, 0.657, 0.6008], ["C", "2i", 0.326, 0.952, 0.2372], ["C", "2i", 0.3871, 0.2341, 0.1573], ["C", "2i", 0.3548, 0.5681, 0.6904], ["C", "2i", 0.4206, 0.3737, 0.2106], ["O", "2i", 0.1354, 0.9737, 0.7972], ["O", "2i", 0.3211, 0.103, 0.2822], ["O", "2i", 0.298, 0.1819, 0.5582], ["O", "2i", 0.3162, 0.7637, 0.4709], ["O", "2i", 0.4156, 0.6963, 0.7267], ["Br", "2i", 0.0387, 0.6937, 0.0739]], "relaxed_in": "r²SCAN+rVV10", "starting_structure": "a measured one from the Crystallography Open Database"}, "values": {"electron_mass_mₑ": 9.8, "electron_masses_by_direction_mₑ": {"at 2° from b": 3.4, "at 15° from a": "over 50", "normal to the ab plane": "over 50"}, "electron_density_of_states_mass_mₑ": 6.4, "effective_density_of_conduction_states_at_300_K_per_cm3": 4e+20, "conduction_bottom_at": "Γ", "distance_to_the_next_conduction_band_of_its_spin_eV": 3.61, "distance_to_the_conduction_bottom_of_the_other_spin_eV": 3.58, "hole_mass_mₑ": 6.9, "hole_masses_by_direction_mₑ": {"along b": 2.4, "at 7° from [10−1]": "over 50", "at 20° from [1−11]": "over 50"}, "hole_density_of_states_mass_mₑ": 6.0, "effective_density_of_valence_states_at_300_K_per_cm3": 3.7e+20, "valence_top_at": "zone-boundary point k = (0, 0.5, 0)", "distance_to_the_next_valence_band_of_its_spin_eV": 0.45, "distance_to_the_valence_top_of_the_other_spin_eV": 0.39}, "ground_state": {"method": "r²SCAN+rVV10", "program": "dft", "energy_above_hull_meV_per_atom": 163, "magnetic_order": "ferromagnetic", "kind_of_order_is_decided_in_this_method": false}, "notes_on_the_results": {"notes": ["Electrons, whose edge lies at Γ: 3.38 mₑ at 2° from b, 92 at 15° from a and 910 normal to the ab plane, with a harmonic mean of 9.75. Their density-of-states mass, that of one band with both spins which would hold as many carriers as all their valleys do, is 6.38 mₑ. At the edge's own wavevector, the next band of its spin lies 3.63 eV higher. Among the states within 0.1 eV of the edge, that vertical distance falls to about 3.61 eV. The other spin's edge lies about 3.58 eV higher.", "Holes, whose edge lies at the zone-boundary point k = (0, 0.5, 0): 2.39 mₑ along b, 87 at 7° from [10−1] and 190 at 20° from [1−11], with a harmonic mean of 6.88. Their density-of-states mass, that of one band with both spins which would hold as many carriers as all their valleys do, is 6.02 mₑ. At the edge's own wavevector, the next band of its spin lies 0.52 eV lower. Among the states within 0.1 eV of the edge, that vertical distance falls to about 0.45 eV. The other spin's edge lies about 0.39 eV lower.", "HSE06 puts the valence top at zone-boundary point k = (0.5, 0.5, 0.5), so the holes' masses may differ from these.", "The gap of these bands, 1.43 eV, is well under HSE06's, 3.20, but HSE06 can overstate the gaps of such compounds, so either may be the nearer.", "The remaining notes are on the crystal's structure and ground state.", "The crystal's relaxation moved far from the starting structure.", "Its volume ends 9% smaller than in the measured structure from which it began. The calculation leaves out thermal and zero-point expansion.", "The magnetic order is undecided, since the lowest states are too close to rank with confidence. The spins lie 7.1 Å or more apart and hardly couple, so they would be paramagnetic at all but the lowest temperatures.", "The gap depends on the order: in r²SCAN+rVV10 and on the same k-points, another state, with opposed spins and no net moment, has a gap that is 0.11 eV wider."], "on_the_method": {"known_error": "We have no test on magnets or on crystals of molecules or on bands as narrow as its electrons' and holes', whose masses depend strongly on the functional, and whose real carriers often hop as small polarons."}}, "run_times": {"this_property": ["r²SCAN+rVV10 single point with band energies, 4 runs (57 atoms, 96 k-points, spin-polarised): from 46 s (bands at 62 k-points) to 2.9 min (bands at 320 k-points) on 16 vCPUs, summing to 7.2 min.", "BoltzTraP2, band interpolation and Boltzmann transport (57 atoms, 3 bands, 320 irreducible k-points): 6 s on 4 vCPUs (AMD EPYC).", "Together these used 1.9 vCPU-hours."]}}